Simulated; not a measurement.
{"formula": "LiAgI2Br6", "space_group": "P-1", "property": "relaxed structure and formation energy", "method": {"name": "r²SCAN+rVV10", "program": "dft", "known_error": "On layered crystals in our tests, it missed measured formation enthalpies by 0.08 eV per atom and volumes by 1.9% on average. Its competing phases and elements may have used any of our builds. Put on one zero, their energies agreed within 0.13 meV per atom in nine of ten, but about one magnetic run in fifty ended in another state."}, "notes": ["DFT took every step of the relaxation. No distortion of lower symmetry was looked for, except any that an order of spins or orbitals brings, so the crystal may be unstable against one.", "The values with spin–orbit coupling rest on a further run, with no atom moved. All the others leave it out.", "The hull is built from a list of measured and predicted phases of these elements, in the same method. Most of those were relaxed by a learned potential and then loosely by DFT, which in a few left the potential's cell as it was.", "In our tests the cohesive energies of 22 transition metals missed by 0.4 eV per atom on average, and a compound carries its elements' errors in proportion.", "A label such as Br1 counts that element's sites, in the structure's order.", "The formation energy is relative to bcc Li, fcc Ag, solid I₂ and solid Br₂.", "Our list of phases has no other structure of this formula, so none was compared.", "r²SCAN+rVV10 puts Cu's and Ag's filled d levels too high, so such a compound's gap is typically 1 to 2 eV too narrow, and can close."], "caution": "Some of these results are doubtful; see the notes after them.", "values": {"formation_energy_eV_per_atom": -0.414, "energy_above_hull_meV_per_atom": 56, "cohesive_energy_eV_per_atom": 2.07, "band_gap_eV": 0.09, "gap_is_direct": false, "least_direct_gap_eV": 0.16, "density_g_per_cm3": 4.57, "volume_Å3_per_atom": 30.79, "magnetic_order": "none", "formation_energy_with_spin_orbit_eV_per_atom": -0.418, "band_gap_with_spin_orbit_eV": 0.06, "least_direct_gap_with_spin_orbit_eV": 0.16, "dimensions_of_bonding": 2, "is_polar": false, "nearest_neighbours_Å": {"Ag–Br": 2.49, "Li–Br": 2.61, "I–Br": 2.62}, "neighbours": {"Li": "4 Br (2 at 2.61 and 2 at 2.62 Å) and 2 I at 3.16 Å [LiBr₄I₂ octahedron, angles 78 to 102°]", "Ag": "4 Br (2 at 2.49 and 2 at 2.51 Å) and 2 I at 3.51 Å", "I": "2 Br at 2.62 and 2.77 Å (174° apart), 1 Li at 3.16 Å and 1 Ag at 3.51 Å", "Br1": "1 Ag at 2.49 Å and 1 Li at 2.61 Å", "Br2": "1 Ag at 2.51 Å and 1 I at 2.77 Å (Ag–Br–I 119°)", "Br3": "1 I at 2.62 Å and 1 Li at 2.62 Å"}, "lowest_mixture_of_other_formulas": [{"formula": "IBr3", "space_group": "P-1", "share_of_atoms": 0.333, "formation_energy_eV_per_atom": -0.043, "structure_is_by_analogy": true}, {"formula": "Ag3Br4", "space_group": "C2/m", "share_of_atoms": 0.233, "formation_energy_eV_per_atom": -0.397, "structure_is_by_analogy": true}, {"formula": "IBr", "space_group": "Cmcm", "share_of_atoms": 0.233, "formation_energy_eV_per_atom": -0.07, "structure_is_from": "the Materials Project"}, {"formula": "LiBr", "space_group": "Fm-3m", "share_of_atoms": 0.2, "formation_energy_eV_per_atom": -1.736, "structure_is_from": "the Materials Project"}], "energy_above_that_mixture_meV_per_atom": 56}, "structure": {"cell": {"a": 5.847, "b": 7.399, "c": 8.46, "alpha": 94.6, "beta": 112.49, "gamma": 110.15}, "sites": [["Li", "1a", 0, 0, 0], ["Ag", "1b", 0, 0, 0.5], ["I", "2i", 0.3322, 0.7511, 0.1713], ["Br", "2i", 0.1575, 0.2094, 0.3148], ["Br", "2i", 0.1019, 0.7176, 0.4052], ["Br", "2i", 0.4829, 0.2599, 0.0653]], "relaxed_in": "r²SCAN+rVV10", "before_relaxation": {"source": "a calculated one from the Alexandria database", "space_group": "P-1", "cell": {"a": 6.153, "b": 7.95, "c": 8.616, "alpha": 104.67, "beta": 107.6, "gamma": 103.09}, "sites": [["Li", "1a", 0, 0, 0], ["Ag", "1b", 0, 0, 0.5], ["I", "2i", 0.3689, 0.7676, 0.1417], ["Br", "2i", 0.1056, 0.1919, 0.3237], ["Br", "2i", 0.1383, 0.7352, 0.3685], ["Br", "2i", 0.4319, 0.2526, 0.0926]]}}, "notes_on_the_results": {"notes": ["With a gap as narrow as this crystal's, r²SCAN+rVV10 can put the wrong valley lowest, as it does in Ge.", "The crystal's relaxation moved far from the starting structure.", "Through its 4 Br, Li shares corners with 2 Ag. Through its 4 Br, Ag shares corners with 2 Li. That count leaves out I.", "The strongest bonds, judged by their lengths, form layers, and the shortest contact between those is Br–Br at 3.74 Å.", "No lower state came from starting with parallel or opposed spins.", "The band gap is indirect, from a point near k = (0.34, −0.01, 0.05) to a point near k = (0.37, 0.11, −0.59). The least direct gap lies at a point near k = (0.3, −0.08, 0.16). Here k is in the reciprocal axes of the conventional cell.", "Spin–orbit coupling changes the gap by at most a third, and on average narrows the direct gaps by under a third of the least one, so the bands are taken not to be inverted by it."]}, "run_times": {"relaxation_and_ground_state": ["The learned potential PET-MAD, first guess at the structure, which DFT may not use (10 atoms): 12 s on 4 vCPUs (Intel Xeon).", "r²SCAN+rVV10 single point, 17 runs: from 7 s (10 atoms, 72 k-points, spin-polarised, light settings) to 45 s (20 atoms, 24 k-points, spin-polarised, light settings) on 16 vCPUs (Intel Xeon), summing to 4.7 min.", "r²SCAN+rVV10 single point, 4 runs (10 atoms): from 11 s (48 k-points, light settings) to 18 s (64 k-points, light settings) on 4 vCPUs (Intel Xeon), summing to 62 s.", "r²SCAN+rVV10 relaxation, 6 runs (10 atoms): from 11 s (45 k-points, 7 steps) to 64 s (60 k-points, 11 steps) on 16 vCPUs (Intel Xeon), summing to 3.5 min.", "r²SCAN+rVV10 single point with band energies, 4 runs (10 atoms, 90 k-points): from 11 s (bands at 68 k-points) to 14 s (bands at 239 k-points) on 16 vCPUs (Intel Xeon), summing to 48 s.", "r²SCAN+rVV10+SOC single point with band energies, 2 runs (10 atoms, 48 k-points): 14 s (with a search for the band edges over many further k-points) and 18 s (bands at 17 k-points) on 16 vCPUs (Intel Xeon).", "Together these used 2.6 vCPU-hours."]}}